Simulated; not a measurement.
{"formula": "Tl2O", "space_group": "R-3m", "property": "relaxed structure and formation energy", "method": {"name": "r²SCAN+rVV10", "program": "our DFT code", "known_error": "On layered crystals in our tests, it missed measured formation enthalpies by 0.08 eV per atom and volumes by 1.9% on average. Its competing phases and elements may have used any of our builds. Put on one zero, their energies agreed within 0.13 meV per atom in nine of ten, but about one magnetic run in fifty ended in another state."}, "notes": ["A learned potential took the relaxation's first steps, and DFT finished it. No distortion of lower symmetry was looked for, except any that an order of spins or orbitals brings, so the crystal may be unstable against one.", "The values with spin–orbit coupling rest on a further run, with no atom moved. All the others leave it out. In our tests on six compounds, our DFT code and VASP differed by 0.01 eV per atom on average in the coupling's effect on the formation energy.", "The hull is built from a list of measured and predicted phases of these elements, in the same method. Most of those were relaxed by a learned potential and then loosely by DFT, which in a few left the potential's cell as it was.", "Without spin–orbit coupling, which lowers free atoms of Tl, Pb, Bi and Po, the cohesive energy is too high.", "A label such as Tl1 counts that element's sites, in the structure's order.", "The formation energy is relative to hcp Tl and O₂ molecules.", "With spin–orbit coupling a gap in r²SCAN+rVV10 is usually too narrow, so it needn't be nearer the real one than the gap without."], "caution": "Some of these results are doubtful; see the notes after them.", "values": {"formation_energy_eV_per_atom": -0.68, "energy_above_hull_meV_per_atom": 0, "cohesive_energy_eV_per_atom": 3.2, "band_gap_eV": 0.79, "gap_is_direct": false, "least_direct_gap_eV": 0.92, "density_g_per_cm3": 10.4, "volume_Å3_per_atom": 22.6, "magnetic_order": "none", "formation_energy_with_spin_orbit_eV_per_atom": -0.602, "band_gap_with_spin_orbit_eV": 0.68, "least_direct_gap_with_spin_orbit_eV": 0.85, "dimensions_of_bonding": 2, "is_polar": false, "nearest_neighbours_Å": {"Tl–O": 2.52}, "neighbours": {"Tl1": "3 O at 2.52 Å [TlO₃ trigonal pyramid]", "Tl2": "3 O at 2.53 Å [TlO₃ trigonal pyramid]", "O": "6 Tl (3 at 2.52 and 3 at 2.53 Å) [OTl₆ octahedron]"}, "shortest_distances_of_other_pairs_Å": {"Tl–Tl": 3.5}, "lowest_mixture_of_other_formulas": [{"formula": "Tl4O3", "space_group": "P2_1/m", "share_of_atoms": 0.583, "formation_energy_eV_per_atom": -0.764, "structure_is_from": "the Materials Project"}, {"formula": "Tl4O", "space_group": "C2/m", "share_of_atoms": 0.417, "formation_energy_eV_per_atom": -0.362, "structure_is_from": "Alexandria"}], "energy_above_that_mixture_meV_per_atom": -84}, "measured": ["Measured at an unlisted temperature: a = 3.516 Å and c = 37.840 Å (Sabrowsky, Zeitschrift für anorganische und allgemeine Chemie 381, 266, 1971; COD 1528007). The relaxed volume is 0.5% larger. In the measured cell, the relaxed fractional coordinates put every atom within 0.02 Å of its measured place.", "The measured enthalpy of formation is −0.617 eV per atom, taken here to be of the form with space group R-3m (quoted by Yoshitake, Materials, 2025).", "Another published value of the enthalpy of formation is −0.578 eV per atom, at room temperature, taken here to be of the form with space group R-3m (quoted by Friedrich et al., arXiv:1811.08952, 2018).", "The measured melting point is 852 ± 10 K (Holstein, The Journal of Physical Chemistry, 1993).", "A measured enthalpy of formation is usually for about 298 K, and from the elements in their standard states. It includes zero-point motion and the heat that the compound and its elements take up from 0 K, which a calculated formation energy leaves out.", "Measured: cohesive energy 2.69 eV per atom (heats of formation).", "Measured: density 10.36 g/cm³ (rhombohedral).", "Measured: formation enthalpy -42.7 kcal/mol, or -0.617 eV/atom (298 K).", "Measured: formation enthalpy -43.18 kcal/mol, or -0.6242 eV/atom (298 K).", "Measured: formation enthalpy -42.1 kcal/mol.", "Measured: volume 22.51 Å³/atom (diffraction)."], "structure": {"cell": {"a": 3.504, "c": 38.273}, "sites": [["Tl", "6c", 0, 0, 0.1225], ["Tl", "6c", 0, 0, 0.2897], ["O", "6c", 0, 0, 0.4165]], "relaxed_in": "r²SCAN+rVV10", "before_relaxation": {"source": "a calculated one from the Materials Project", "space_group": "C2/m", "cell": {"a": 6.132, "b": 3.546, "c": 13.3, "beta": 98.87}, "sites": [["Tl", "4i", 0.1259, 0, 0.3641], ["Tl", "4i", 0.2839, 0, 0.8657], ["O", "4i", 0.4215, 0, 0.2493]]}}, "notes_on_the_results": {"notes": ["The crystal's relaxation began in space group C2/m with 6 atoms in the primitive cell, and ended within 0.03 Å of the higher symmetry of space group R-3m.", "Through its 3 O, each Tl shares edges with 3 Tl, and corners with 9 Tl (Tl–O–Tl 88 to 180°).", "The strongest bonds, judged by their lengths, form layers, and the shortest contact between those is Tl–Tl at 3.90 Å.", "No other structure of this formula was found to lie lower.", "The relaxed crystal is itself among the listed phases, one from the Materials Project, and the Materials Project or the COD lists a sample in its space group.", "No moments survive from a start with parallel spins.", "The band gap is indirect, from a point near k = (0.07, 0.4, 0.98) to the zone-boundary point k = (0.5, 0, 0.5). The least direct gap lies at Γ. Here k is in the reciprocal axes of the conventional cell.", "At its size, the gap in r²SCAN+rVV10 is typically 20 to 40% too narrow, by our tests, and can be under half the real one."]}, "run_times": {"relaxation_and_ground_state": ["The learned potential PET-MAD, first guess at the structure, which DFT may not use (6 atoms): 16 s on 4 vCPUs (AMD EPYC).", "Our DFT code, r²SCAN+rVV10 single point, 2 runs (6 atoms): 7 s (98 k-points) and 9 s (100 k-points, spin-polarised) on 4 vCPUs (AMD EPYC).", "Our DFT code, r²SCAN+rVV10 relaxation, 2 runs (6 atoms): 11 s (128 k-points, 8 steps) and 11 s (288 k-points, 6 steps) on 16 vCPUs (AMD EPYC).", "Our DFT code, r²SCAN+rVV10 single point with band energies (6 atoms, 162 k-points, bands at 276 k-points): 10 s on 16 vCPUs (AMD EPYC).", "Our DFT code, r²SCAN+rVV10 single point with band energies, 2 runs (6 atoms, 162 k-points): 11 s (bands at 75 k-points) and 13 s (bands at 85 k-points) on 4 vCPUs (AMD EPYC).", "Our DFT code, r²SCAN+rVV10+SOC single point with band energies, 2 runs (6 atoms, 98 k-points): 7 s (bands at 11 k-points) and 13 s (with a search for the band edges over many further k-points) on 16 vCPUs (AMD EPYC).", "Together these used 18 vCPU-minutes."]}}